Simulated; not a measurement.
{"material": "amorphous Al₇₂Si₁₈Y₁₀ oxide", "family": "silicate glasses and oxynitrides", "design": {"base": "Al", "second": "Si", "second_percent": 18, "third": "Y", "third_percent": 10, "fourth": null, "fourth_percent": 0, "nitrogen": 0}, "nominal_atomic_percent": {"Al": 27.8, "O": 61.39, "Si": 6.95, "Y": 3.86}, "method": "One cell of this glass, which learned potentials quenched from the melt and DFT then relaxed. One cell's values scatter about the glass's. Springs kept the hot anions from pairing. So fast a quench leaves more disorder than a real glass has, and the composition may really crystallise or unmix. VASP then calculated the cells in r²SCAN+rVV10 at one k-point, without spin. A cell counts as relaxed if no force is over 0.15 eV/Å. A learned potential proposes how the ions follow a strain or a field, and directions in which it slides are pinned. That can leave one cell's modulus a fifth too high. The moduli are Voigt's averages, an upper bound. Neighbours are counted within 1.32 times the cation's usual distance to its three nearest anions, and their means are over the cations. The mean bond length averages each kind of bond's median. The formation energy is from the elements' crystals and molecules, whose runs had their own cutoff and k-meshes, with no correction. The electrons' responses are plain r²SCAN's. The spectrum is of independent electrons on a finer mesh, with the empty bands raised by HSE06's shift. Tauc's line is fitted where α is 30,000 to 200,000 per cm, and no gap is given where it ends well below the cells' lowest transitions. The index is at 633 nm, from ε∞ in a finite field, with that spectrum's dispersion.", "check_against_measurements": {"summary": "Against measurements on dense films and bulk glasses of oxides and oxynitrides, this method's mean error, and its root-mean-square error in a change, were: density 1% low and 5% (45 cases); Young's modulus 18% low and 21% (29 cases); index 1% high and 3% (34 cases); dielectric constant κ 3% low and 37% (76 cases); Tauc gap 13% low and 23% (31 cases, and 1 with no value). Over amorphous materials of all sorts, they were 1% high and 2% for 50 bond lengths, and 1% high and 13% for 53 coordination numbers. No formation energy or thermal conductivity was compared.", "properties": {"density": {"bar": "met", "least_change_taken_as_resolved": "12%"}, "Young's modulus": {"bar": "missed, with an error in a change of 21% (23% among films), against a bar of 11% and 64% for predicting no change", "least_change_taken_as_resolved": "26%"}, "refractive index": {"bar": "missed, with an error in a change of 4.1% among films, against a bar of 3.5% and 19% for predicting no change", "least_change_taken_as_resolved": "7%"}, "dielectric constant κ": {"bar": "missed, with an error in a change of 37% (45% among films), against a bar of 15% and 90% for predicting no change", "least_change_taken_as_resolved": "45%"}, "Tauc gap": {"bar": "missed, with an error in a change of 23%, against a bar of 9% and 39% for predicting no change", "least_change_taken_as_resolved": "26%"}, "mean bond length": {"bar": "missed, with an error in a change of 2.7% among films, against a bar of 2% and 22% for predicting no change", "least_change_taken_as_resolved": "4%"}, "mean coordination number": {"bar": "missed, with an error in a change of 13% (15% among films), against a bar of 10% and 69% for predicting no change", "least_change_taken_as_resolved": "17%"}}}, "atoms_in_the_cell": {"Al": 28, "O": 62, "Si": 7, "Y": 4}, "density_g_per_cm3": 3.214, "youngs_modulus_gpa": 133.874, "mean_coordination": 4.718, "mean_bond_length_angstrom": 1.859, "formation_energy_ev_per_atom": -3.229, "bulk_modulus_gpa": 104.625, "shear_modulus_gpa": 52.021, "failures": [], "structure_from_the_learned_potential": {"cubic_cell_side_angstrom": 10.594, "positions_angstrom": {"Al": [[2.884, 10.252, 6.055], [4.975, 0.807, 0.994], [7.164, 3.116, 5.193], [5.131, 4.454, 9.056], [5.473, 5.515, 1.425], [9.966, 2.254, 3.406], [2.476, 2.637, 2.51], [0.604, 3.83, 0.985], [5.834, 8.942, 6.321], [10.499, 4.04, 6.188], [8.336, 7.679, 5.414], [7.406, 10.052, 9.041], [5.816, 7.451, 9.533], [8.763, 7.76, 8.503], [4.657, 1.304, 3.992], [5.828, 9.211, 2.85], [1.805, 2.18, 5.121], [4.173, 7.974, 1.124], [6.625, 5.95, 6.795], [10.075, 10.279, 9.809], [0.196, 6.413, 4.014], [8.366, 5.375, 3.504], [1.942, 1.073, 8.176], [4.495, 10.089, 9.028], [7.843, 0.105, 4.415], [2.17, 6.015, 1.799], [7.921, 0.181, 1.605], [0.19, 5.57, 9.541]], "O": [[4.921, 9.69, 1.416], [1.304, 0.141, 9.619], [0.376, 8.988, 3.032], [2.066, 2.713, 8.642], [10.455, 9.015, 0.499], [7.421, 5.482, 1.873], [4.277, 9.268, 5.642], [8.441, 10.549, 10.548], [1.155, 1.822, 3.426], [8.173, 7.029, 7.055], [10.044, 5.2, 5.002], [1.869, 4.254, 2.165], [6.026, 5.962, 8.564], [5.65, 4.26, 0.153], [1.71, 2.289, 0.761], [5.94, 0.622, 9.752], [7.777, 1.498, 5.472], [10.012, 1.383, 9.014], [0.96, 5.193, 8.029], [7.414, 8.286, 9.561], [1.722, 3.679, 6.289], [3.306, 10.583, 7.805], [3.817, 6.161, 1.196], [8.042, 3.625, 3.72], [4.349, 5.225, 5.252], [1.014, 5.606, 0.445], [4.356, 8.458, 9.801], [5.923, 9.508, 7.978], [9.8, 3.18, 1.874], [9.739, 10.284, 5.007], [7.536, 6.55, 4.442], [10.097, 7.783, 5.049], [10.18, 3.91, 10.01], [3.641, 0.698, 10.34], [5.572, 2.889, 8.367], [3.111, 3.24, 4.092], [6.59, 1.349, 1.494], [3.582, 4.785, 8.288], [1.871, 6.524, 3.581], [7.863, 2.793, 9.73], [1.284, 0.919, 6.562], [7.08, 4.367, 6.349], [2.255, 7.961, 1.357], [5.589, 7.238, 6.251], [9.506, 3.337, 7.53], [9.479, 6.683, 9.628], [9.331, 9.453, 8.35], [5.983, 7.133, 0.688], [10.3, 2.558, 5.181], [7.549, 9.175, 2.329], [7.597, 0.952, 8.01], [5.982, 0.086, 3.863], [4.777, 7.841, 3.042], [1.699, 9.118, 5.348], [5.183, 4.44, 2.808], [4.01, 1.613, 2.309], [1.841, 10.461, 1.545], [7.412, 9.221, 5.446], [3.269, 1.022, 5.043], [9.677, 6.337, 2.655], [8.769, 0.907, 2.977], [5.484, 2.751, 4.673]], "Si": [[9.398, 2.864, 9.072], [2.212, 4.113, 7.841], [4.512, 4.059, 4.219], [6.668, 1.915, 8.912], [1.08, 9.04, 1.582], [0.261, 9.189, 4.63], [2.114, 0.806, 0.292]], "Y": [[3.735, 7.227, 4.816], [9.53, 1.045, 6.733], [8.353, 7.356, 1.113], [7.466, 3.351, 1.475]]}}, "structure_relaxed_by_dft": {"cubic_cell_side_angstrom": 10.591, "positions_angstrom": {"Al": [[2.882, 10.246, 6.05], [4.971, 0.808, 0.993], [7.16, 3.117, 5.189], [5.119, 4.446, 9.078], [5.478, 5.518, 1.438], [9.953, 2.259, 3.405], [2.472, 2.636, 2.512], [0.614, 3.835, 0.981], [5.834, 8.939, 6.315], [10.492, 4.032, 6.181], [8.332, 7.667, 5.408], [7.408, 10.049, 9.027], [5.813, 7.446, 9.542], [8.762, 7.757, 8.5], [4.659, 1.305, 3.993], [5.823, 9.202, 2.858], [1.797, 2.175, 5.116], [4.173, 7.975, 1.121], [6.62, 5.941, 6.823], [10.072, 10.28, 9.804], [0.21, 6.402, 4.0], [8.376, 5.367, 3.487], [1.94, 1.067, 8.17], [4.499, 10.086, 9.017], [7.836, 0.105, 4.415], [2.183, 6.015, 1.788], [7.915, 0.18, 1.601], [0.187, 5.575, 9.54]], "O": [[4.916, 9.69, 1.424], [1.304, 0.135, 9.611], [0.381, 8.985, 3.029], [2.055, 2.705, 8.648], [10.451, 9.021, 0.497], [7.428, 5.47, 1.864], [4.276, 9.263, 5.635], [8.433, 10.544, 10.541], [1.146, 1.823, 3.422], [8.169, 7.019, 7.053], [10.053, 5.192, 4.989], [1.881, 4.258, 2.164], [6.016, 5.952, 8.581], [5.654, 4.248, 0.17], [1.703, 2.292, 0.761], [5.94, 0.617, 9.75], [7.773, 1.5, 5.467], [10.008, 1.383, 9.02], [0.956, 5.196, 8.023], [7.405, 8.285, 9.544], [1.717, 3.662, 6.296], [3.301, 10.572, 7.8], [3.825, 6.161, 1.176], [8.052, 3.618, 3.719], [4.314, 5.215, 5.301], [1.033, 5.602, 0.434], [4.362, 8.461, 9.801], [5.925, 9.521, 7.964], [9.804, 3.185, 1.871], [9.728, 10.279, 5.001], [7.549, 6.558, 4.403], [10.093, 7.769, 5.036], [10.178, 3.916, 10.006], [3.643, 0.705, 10.333], [5.558, 2.89, 8.372], [3.098, 3.24, 4.099], [6.586, 1.352, 1.486], [3.571, 4.781, 8.315], [1.884, 6.527, 3.565], [7.86, 2.795, 9.723], [1.284, 0.916, 6.556], [7.079, 4.369, 6.345], [2.257, 7.959, 1.348], [5.605, 7.233, 6.254], [9.501, 3.338, 7.523], [9.466, 6.68, 9.634], [9.324, 9.452, 8.346], [5.993, 7.135, 0.696], [10.296, 2.553, 5.179], [7.542, 9.174, 2.324], [7.594, 0.958, 8.002], [5.98, 0.088, 3.864], [4.771, 7.832, 3.04], [1.687, 9.119, 5.36], [5.172, 4.487, 2.846], [4.011, 1.621, 2.31], [1.846, 10.464, 1.544], [7.41, 9.212, 5.438], [3.268, 1.017, 5.034], [9.693, 6.321, 2.635], [8.761, 0.908, 2.973], [5.477, 2.756, 4.673]], "Si": [[9.397, 2.867, 9.067], [2.206, 4.107, 7.846], [4.494, 4.068, 4.241], [6.659, 1.913, 8.908], [1.083, 9.041, 1.578], [0.256, 9.18, 4.629], [2.114, 0.811, 0.287]], "Y": [[3.735, 7.22, 4.829], [9.525, 1.04, 6.73], [8.352, 7.355, 1.115], [7.482, 3.346, 1.458]]}}, "run_times": ["melt and quench on the learned potential PET-MAD-S 1.6 (with VASP's single points, to correct its pressure), 6 runs (101 atoms): 6,396 to 10,352 s each on 4 vCPUs (AMD EPYC).", "r²SCAN+rVV10 relaxation in VASP, 6 runs (101 atoms): 193 to 562 s each on 16 vCPUs (AMD EPYC, Intel Xeon).", "r²SCAN response to a field in VASP, 4 runs (101 atoms): 478 to 968 s each on 16 vCPUs (AMD EPYC, Intel Xeon).", "r²SCAN+rVV10 force constants in VASP, 4 runs (101 atoms): 364 to 663 s each on 16 vCPUs (AMD EPYC).", "r²SCAN+rVV10 elastic constants in VASP, 6 runs (101 atoms): 318 to 957 s each on 16 vCPUs (AMD EPYC, Intel Xeon).", "HSE06 levels in VASP, 4 runs (101 atoms): 87 to 230 s each on 16 vCPUs (AMD EPYC, Intel Xeon).", "r²SCAN optical spectrum in VASP, 4 runs (101 atoms): 315 to 753 s each on 16 vCPUs (AMD EPYC)."]}